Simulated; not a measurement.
{"formula": "HgZnS2", "space_group": "Pmn2_1", "property": "point defect", "of": {"defect": "Li on Zn's site"}, "method": {"name": "DD-RSH-CAM supercell at one k-point, with the atoms held where r²SCAN left them after a search in PBEsol, and corrected for its size", "program": "VASP 6.6.1, with our DFT code for the band gap and the permittivities, and pydefect 0.10.1 for the correction", "known_error": "Four deep acceptors' levels were 0.4 to 1.2 eV deeper than measured."}, "notes": ["Charges from +3 to −1 were calculated, in a supercell of 48 atoms whose images lie 9.6 Å apart. There, at one mean-value k-point, away from Γ, VASP relaxed 15 defect structures with PBEsol, and then, with r²SCAN, the best at each charge that the defect held. A relaxation stops, often at its first step in the second functional, once it is predicted to gain under 4 meV more in the first or 8 meV in the second, and that gain is counted. One that runs out of steps may have up to 50 meV left. The size correction (after Kumagai and Oba) uses a static permittivity of 12.1 to 14.9 by axis.", "VASP then ran DD-RSH-CAM on four of the defect's structures and on the perfect cell, with the atoms held. Those are the states that were stable in r²SCAN or might become so, and the hybrid hasn't tested any other charge. The valence-band top is the perfect cell's highest level, moved by r²SCAN's step from its k-point to the true top, and the gap of 1.9 eV is DD-RSH-CAM's by our DFT code. These values leave out spin–orbit coupling, which hardly changes the ground state's gap. DD-RSH-CAM's share of exact exchange falls from 100% at short range to 14% at long range, which is the inverse of the crystal's electronic permittivity, and is half way between at 0.4 Å.", "Only the nearest neighbours are listed, so longer bonds may be left out."], "caution": "Some of these results are doubtful; see the notes after them.", "structure": {"cell": {"a": 3.957, "b": 7.012, "c": 6.495}, "sites": [["Hg", "2a", 0, 0.1002, 0], ["Zn", "2a", 0, 0.4212, 0.4962], ["S", "2a", 0, 0.1066, 0.6062], ["S", "2a", 0, 0.4409, 0.1331]], "relaxed_in": "r²SCAN", "starting_structure": "a calculated one from the Alexandria database"}, "values": {"host_band_gap_eV": 1.89, "stable_charges": [2, -1], "further_charges_may_be_stable": true, "transition_levels": [{"charges": "+2/-1", "above_valence_band_eV": 0.09, "below_conduction_band_eV": 1.8}]}, "ground_state": {"method": "r²SCAN", "program": "our DFT code", "energy_above_hull_meV_per_atom": 39, "magnetic_order": "none"}, "notes_on_the_results": {"notes": ["As the Fermi level rises through the gap, the defect's charge goes from +2 to −1. (+2/−1) lies 0.09 eV above the valence-band top and 1.80 eV below the conduction-band bottom. It takes more than one electron at once, but there the charge +1 lies 0.02 eV higher and 0 lies 0.06 eV higher by a hydrogen-like estimate, so near that a negative U isn't shown.", "Counting from the valence-band top, the study from r²SCAN's energies, in HSE06's gap of 1.5 eV, has (0/−1) shallow, about 0.03 eV from the valence-band top by a hydrogen-like model.", "At a charge of −1, it has 4 S at 2.37 to 2.44 Å, where Zn had 4 S at 2.32 to 2.37 Å. At a charge of +2, with one unpaired electron and 78% of the atoms' spin on two S, it has 4 S at 2.27 to 2.45 Å, where Zn had 4 S at 2.32 to 2.37 Å, and lies 0.7 Å off the site, and one S atom has moved 1.3 Å off its site, and two S have formed a bond of 2.00 Å.", "In DD-RSH-CAM some of the charge is in a band at a charge of 0, so that state is left out.", "At a charge of +2, DD-RSH-CAM leaves a force of 1.2 eV/Å, net of any in the perfect cell, on an atom, so that state might gain up to some tenths of an eV by relaxing.", "That near the valence-band top, and at so high a charge, (+2/−1) may not lie in the gap at all, given the error of the correction for the cell's size.", "These further numbers aren't settled. A state at a charge of 0 isn't counted, since some of the charge is in a band. If it is counted, then by DD-RSH-CAM's own states, at +2, +1, 0 and −1, (+2/0) lies 0.04 eV above the valence-band top, and (0/−1) lies 0.18 eV above the valence-band top. The energy of so spread a hole depends on the cell. At its one k-point, the perfect crystal's highest filled level lies 0.23 eV below the valence-band top, and the hole gains up to 0.26 eV by exchange with itself.", "A charge of 0 came out stable in r²SCAN, and here its energy is only an estimate, so the level that skips it may be false.", "The remaining notes are on the crystal's structure and ground state.", "Another structure of this formula, one built by analogy in space group P-4m2, lies 5 meV per atom below the crystal.", "Without spin–orbit coupling, a narrow gap in r²SCAN of a compound of Sb, Te, Hg or Tl can be too wide as well as too narrow."]}, "run_times": {"this_property": ["Our DFT code, r²SCAN DFPT permittivity and Born charges with their ground state (8 atoms, 128 k-points, further k-points of its own for the field's response): 17 s on 16 vCPUs (AMD EPYC).", "Our DFT code, RPA@r²SCAN dielectric matrix at one q-point with its ground state (8 atoms, 2 k-points, 752 empty bands, 150 eV screening cutoff): 9 s on 16 vCPUs (Intel Xeon).", "Our DFT code, DD-RSH-CAM single point (8 atoms, 108 k-points): 61 s on 16 vCPUs (Intel Xeon).", "Our DFT code, r²SCAN single point (8 atoms, 54 k-points): 9 s on 4 vCPUs (Intel Xeon).", "Our DFT code, HSE06 single point (8 atoms, 108 k-points): 96 s on 16 vCPUs (Intel Xeon).", "Our DFT code, r²SCAN single point with band energies (8 atoms, 108 k-points, bands at 4 k-points): 12 s on 4 vCPUs (Intel Xeon).", "Our DFT code, r²SCAN DFPT Γ-point phonons, permittivity and Born charges with their ground state (8 atoms, 128 k-points, further k-points of its own for the field's response): 47 s on 16 vCPUs (Intel Xeon).", "pydefect, finite-size charge corrections, 19 runs: 2 s each on 4 vCPUs, summing to 38 s.", "Its runs, timed or not, include those on the perfect crystal, and the semilocal search for the defect's structures."]}}